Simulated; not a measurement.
{"formula": "Ba3Au4As4", "space_group": "C2/m", "property": "relaxed structure and formation energy", "method": {"name": "r²SCAN+rVV10", "program": "dft"}, "notes": ["A learned potential took the relaxation's first steps, and DFT finished it. No distortion of lower symmetry was looked for, except any that an order of spins or orbitals brings, so the crystal may be unstable against one.", "The values with spin–orbit coupling rest on a further run, with no atom moved. All the others leave it out.", "The hull is built from a list of measured and predicted phases of these elements, in the same method. Most of those were relaxed by a learned potential and then loosely by DFT, which in a few left the potential's cell as it was.", "In our tests the cohesive energies of 22 transition metals missed by 0.4 eV per atom on average, and a compound carries its elements' errors in proportion.", "The states at the Fermi level are averaged over about 0.1 eV.", "A label such as Ba1 counts that element's sites, in the structure's order.", "The formation energy is relative to bcc Ba, fcc Au and grey As.", "Our list of phases has no other structure of this formula, so none was compared."], "structure": {"cell": {"a": 26.536, "b": 4.535, "c": 4.696, "beta": 99.86}, "sites": [["Ba", "2a", 0, 0, 0], ["Ba", "4i", 0.3502, 0, 0.8488], ["Au", "4i", 0.0976, 0, 0.5924], ["Au", "4i", 0.2562, 0, 0.3073], ["As", "4i", 0.1955, 0, 0.7437], ["As", "4i", 0.4507, 0, 0.4448]], "relaxed_in": "r²SCAN+rVV10", "before_relaxation": {"source": "a calculated one from the Alexandria database", "space_group": "C2/m", "cell": {"a": 26.944, "b": 4.609, "c": 4.772, "beta": 100.12}, "sites": [["Ba", "2a", 0, 0, 0], ["Ba", "4i", 0.35, 0, 0.8459], ["Au", "4i", 0.0978, 0, 0.5965], ["Au", "4i", 0.2546, 0, 0.2983], ["As", "4i", 0.1958, 0, 0.7425], ["As", "4i", 0.4508, 0, 0.4423]]}}, "values": {"formation_energy_eV_per_atom": -0.834, "energy_above_hull_meV_per_atom": 57, "cohesive_energy_eV_per_atom": 3.94, "band_gap_eV": 0.0, "states_at_fermi_level_per_eV_per_atom": 0.15, "unenhanced_sommerfeld_coefficient_mJ_per_K2_per_mol_of_atoms": 0.36, "density_g_per_cm3": 8.94, "volume_Å3_per_atom": 25.31, "magnetic_order": "none", "formation_energy_with_spin_orbit_eV_per_atom": -0.835, "band_gap_with_spin_orbit_eV": 0.0, "states_at_fermi_level_with_spin_orbit_per_eV_per_atom": 0.16, "dimensions_of_bonding": 3, "is_polar": false, "nearest_neighbours_Å": {"Au–As": 2.57, "As–As": 2.58, "Ba–Au": 3.24}, "neighbours": {"Ba1": "4 Au (2 at 3.46 and 2 at 3.47 Å) and 8 As (4 at 3.49 and 4 at 3.53 Å)", "Ba2": "8 Au at 3.24 to 3.60 Å and 6 As at 3.33 to 3.63 Å [1 more As at 4.05 Å]", "Au1": "3 As (1 at 2.57 and 2 at 2.60 Å) and 6 Ba at 3.46 to 3.56 Å [AuAs₃ trigonal plane]", "Au2": "4 As (2 at 2.64, 1 at 2.82 and 1 at 2.85 Å), 2 Au at 2.95 Å and 4 Ba (1 at 3.24, 1 at 3.56 and 2 at 3.60 Å)", "As1": "5 Au at 2.57 to 2.85 Å and 4 Ba (2 at 3.33 and 2 at 3.63 Å)", "As2": "1 As at 2.58 Å, 2 Au at 2.60 Å and 6 Ba (2 at 3.49, 1 at 3.52 and 3 at 3.53 Å)"}, "lowest_mixture_of_other_formulas": [{"formula": "BaAuAs", "space_group": "P6_3/mmc", "share_of_atoms": 0.727, "formation_energy_eV_per_atom": -1.08, "structure_is_from": "the Materials Project"}, {"formula": "BaAu2As4", "space_group": "Fddd", "share_of_atoms": 0.212, "formation_energy_eV_per_atom": -0.498, "structure_is_by_analogy": true}, {"formula": "Au", "share_of_atoms": 0.061}], "energy_above_that_mixture_meV_per_atom": 57}, "notes_on_the_results": {"notes": ["Through its 8 As, Ba1 shares faces with 4 Ba, edges with 8 Ba and 4 Au, and corners with 8 Ba and 8 Au. Through its 6 As, Ba2 shares faces with 2 Ba, edges with 4 Ba and 8 Au, and corners with 8 Ba (Ba–As–Ba 136 to 139°) and 8 Au. Through its 3 As, Au1 shares edges with 6 Ba, and corners with 4 Ba and 6 Au (Au–As–Au 117 to 130°). Through its 4 As, Au2 shares edges with 4 Ba and 4 Au, and corners with 8 Ba and 8 Au (Au–As–Au 112 to 130°).", "No lower state came from starting with parallel spins.", "It has no gap, as the valence and conduction bands overlap, by at least 0.69 eV.", "With spin–orbit coupling it has no gap, as the valence and conduction bands overlap by at least 0.64 eV. Without it there is none, as they overlap by at least 0.69 eV. The two overlaps come from different k-points, so a change in them needn't all be the coupling's."], "on_the_method": {"known_error": "On compounds with a large volume per atom in our tests, it missed measured formation enthalpies by 0.06 eV per atom and volumes by 1.7% on average. Its competing phases and elements may have used any of our builds. Put on one zero, their energies agreed within 0.13 meV per atom in nine of ten, but about one magnetic run in fifty ended in another state."}}, "run_times": {"relaxation_and_ground_state": ["The learned potential PET-MAD, first guess at the structure, which DFT may not use (11 atoms): 10 s on 4 vCPUs (AMD EPYC).", "r²SCAN+rVV10 single point, 2 runs (11 atoms): 14 s (120 k-points, light settings) and 21 s (35 k-points, spin-polarised) on 4 vCPUs (AMD EPYC).", "r²SCAN+rVV10 single point, 3 runs (11 atoms): from 10 s (120 k-points, spin-polarised, light settings) to 14 s (324 k-points) on 16 vCPUs (AMD EPYC), summing to 37 s.", "r²SCAN+rVV10 relaxation (11 atoms, 128 k-points, 6 steps): 17 s on 16 vCPUs (AMD EPYC).", "r²SCAN+rVV10 single point with band energies, 3 runs (11 atoms, 196 k-points): from 11 s (bands at 10 k-points) to 29 s (bands at 222 k-points) on 16 vCPUs (AMD EPYC), summing to 52 s.", "r²SCAN+rVV10 single point with density of states (11 atoms, 100 k-points, 800-point k-mesh for the density of states): 26 s on 16 vCPUs (AMD EPYC).", "r²SCAN+rVV10+SOC single point with density of states (11 atoms, 100 k-points, 800-point k-mesh for the density of states): 56 s on 16 vCPUs (AMD EPYC).", "r²SCAN+rVV10+SOC single point with band energies (11 atoms, 100 k-points, bands at 13 k-points): 16 s on 16 vCPUs (AMD EPYC).", "Together these used 57 vCPU-minutes."]}}